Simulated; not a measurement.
{"title": "the first reaction of H₂O₂ near the Si–Ge back bond of (*Ge)₂(*SiH)SiH, on Si(100)-(2×1), with one H on each dimer atom", "sort": "an etchant's first reaction at a bond", "process": "chemical etching, by neutral molecules or atoms in a vacuum, with no ions, light or solvent", "equation": "the surface + H₂O₂(g) → H₂O (near the surface, with no covalent bond to it) + O (on a further Si46 and a further Si51), with the surface's Si46–Si51 parted", "notation": "A star marks an atom that is bound to the rest of the solid, a dot a dangling bond, and (g) one molecule or atom in the gas.", "surface": "Si(100)-(2×1), with one H on each dimer atom. Ge took the place of two of the Si atoms that bind the reacting atom to the solid.", "molecules": ["H₂O₂, hydrogen peroxide"], "method": {"slab": "The slab was cut from the bulk crystal, with 7 atomic layers and an H-capped back. The lowest 2 layers and their H are held. For this record DFT relaxed all but the 32 held atoms of the slab's 80 (Ge₂Si₅₄H₂₄), in a periodic cell of 10.87 by 10.87 Å at 90° (1.18 nm²) that is 25 Å high.", "dft": "Plane-wave PAW DFT, with a cutoff of 540 eV (around which the plane waves fade out), a 2×2 mesh of k-points shifted from Γ by 0.5 and 0.5 of a step, Gaussian smearing of 0.01 eV and a dipole correction. Each gas is one molecule in a box, at the same cutoff. Structures were converged on r²SCAN+rVV10's own forces, to 0.03 eV/Å unless a doubt says otherwise, by our optimiser, in which a learned potential only chooses the next point. Each energy is then a single point with a search for lower electronic states, magnetic ones included. The values in HSE06-D3(BJ), rev-vdW-DF2 and RPBE are such single points on r²SCAN+rVV10's structures, and not those methods' own minima or saddles. RPBE has no dispersion term, so can put a state that dispersion binds, as it does a large adsorbed molecule, far too high.", "search": "Paths were searched with the potential PET-MAD (PET-MAD-S 1.6, learned from r²SCAN without spin), with D3(BJ) added. From 5 choices of reacting atoms it relaxed 137 poses with the bonds half made, tried to climb from 20 of them to saddles, and drove the bonds from 10 other starts, and found 20 paths, repeats included. The choices were of these sorts: end on; side on. 6 of the lowest paths were then tried in DFT. The record gives one that runs downhill from the gas if there is one, and otherwise the lowest, preferring those without side reactions. Each saddle has a negative curvature in DFT, and was followed down on both sides. A lower path, or another reaction altogether, may exist. Any barrier between the gas and the path's start wasn't searched for in DFT. Beside those counts, a second search from 40 new starts, with another learned potential, offered DFT no further path. Paths that begin after some other reaction were refused.", "zero_point_terms": "They are harmonic, from the vibrations of 16 atoms at and around the reacting bonds, with all the others held.", "warnings": "The optimiser's points go through the program's interface for dynamics, which can warn of a trajectory's energy whenever the search jumps to an unrelated structure. A real change of electronic state at a given structure shows against its single point, and is then listed as a doubt."}, "known_errors": ["Where 17 saddles from the same search were set against experiments, mostly for small molecules on silicon and metals, r²SCAN+rVV10's energy from the gas was off by 0.38 eV on average (70% of their mean size), and too low in 16. Against seven measured activation energies of eliminations from silanes, halodisilanes and germanes in the gas, r²SCAN+rVV10 with zero-point terms was off by 0.18 eV on average (8%), and missed our mark on the changes between like reactions (0.28 eV off, or about 100% of their mean size). On those molecules ωB97M-V (7%) and CCSD(T) (5%) met our marks. The highest step of one atom's removal didn't predict the measured activation energies of eight whole etches of Si and SiO₂, and missed our mark. Three of those, all by halogens or their atoms, had a stage for which no path to a stable product was found, and the other five were off by 0.8 eV on average (about 80%).", "In a random 44 steps with a whole barrier, a harder search from another seed moved that by a mean 0.04 eV (3%), and lowered no highest saddle by over 0.05 eV, but in two it found only a barrier 0.3 or 0.5 eV (5 or 48%) higher. Of eight with a partial or stray path, it lowered one by 1.05 eV (75% of those barriers' mean). Of 11 with no barrier, it gave a saddle in one. ", "Energies are electronic ones, extrapolated to no smearing, with no zero-point, thermal or entropy terms and no spin–orbit coupling. They hold for this slab and coverage, and the slab's size wasn't varied for this case.", "Only this bond was searched, so the etchant may react more easily at another. "], "doubts": ["This is the flat monohydride, whereas a wafer that was last cleaned in HF is rougher and richer in H.", "Some of these results are doubtful; see the notes after them."], "reacting_bonds": {"mechanism_searched": "A search for the cleavage of just this bond found no path from the whole etchant and surface. So this one asked only for one O–O bond's parting beside it, and the equation tells what followed. A further try then did find a path for that cleavage, which has a record of its own.", "how_the_search_began": "side on", "bonds_to_break": ["O81–O82"], "pairs_that_the_search_drew_together": ["Si49–O81", "Ge41–O82"], "bonds_free_to_break_or_stay": ["Si49–Ge41"]}, "outcome": "One saddle was found on the path.", "values": [{"quantity": "barrier", "definition": "The energy of the saddle less that of the path's start.", "eV": {"r²SCAN+rVV10": 0.73, "HSE06-D3(BJ)": 1.15, "rev-vdW-DF2": 0.58, "RPBE": 0.81}, "agreement": "The slab's 3 methods with dispersion span 0.57 eV, or 78% of r²SCAN+rVV10's value.", "zero_point_term_to_add_eV": {"r²SCAN+rVV10": -0.06}}, {"quantity": "saddle's energy from the gas", "definition": "The energy of the saddle less that of the reactants apart. It's negative where the saddle lies below the gas's level.", "eV": {"r²SCAN+rVV10": 0.44, "HSE06-D3(BJ)": 0.88, "rev-vdW-DF2": 0.31, "RPBE": 0.95}, "agreement": "The slab's 3 methods with dispersion agree on the sign, and span 0.57 eV, or 130% of r²SCAN+rVV10's value. RPBE, without dispersion, has the same sign as r²SCAN+rVV10.", "zero_point_term_to_add_eV": {"r²SCAN+rVV10": -0.02}}, {"quantity": "reverse barrier", "definition": "The energy of the saddle less that of the path's end.", "eV": {"r²SCAN+rVV10": 5.38, "HSE06-D3(BJ)": 5.67, "rev-vdW-DF2": 4.96, "RPBE": 4.92}, "agreement": "The slab's 3 methods with dispersion span 0.71 eV, or 13% of r²SCAN+rVV10's value.", "zero_point_term_to_add_eV": {"r²SCAN+rVV10": -0.06}}, {"quantity": "largest rise", "definition": "Each method's own largest rise from one state to a later one, between the reactants and the products, among the states that it calculated. In r²SCAN+rVV10 it's from the path's start to the saddle.", "eV": {"r²SCAN+rVV10": 0.73, "HSE06-D3(BJ)": 1.15, "rev-vdW-DF2": 0.58, "RPBE": 0.95}, "agreement": "The slab's 3 methods with dispersion span 0.57 eV, or 78% of r²SCAN+rVV10's value.", "zero_point_term_to_add_eV": {"r²SCAN+rVV10": -0.06}}, {"quantity": "adsorption energy", "definition": "The energy of the path's start less that of the reactants apart. It's negative where the gas binds, before it reacts. Only places near the reacting sites were searched.", "eV": {"r²SCAN+rVV10": -0.3, "HSE06-D3(BJ)": -0.26, "rev-vdW-DF2": -0.26, "RPBE": 0.13}, "agreement": "The slab's 3 methods with dispersion agree on the sign, and span 0.04 eV, or 13% of r²SCAN+rVV10's value. RPBE, without dispersion, has the opposite sign to r²SCAN+rVV10.", "zero_point_term_to_add_eV": {"r²SCAN+rVV10": 0.03}}, {"quantity": "reaction energy", "definition": "The energy of the path's end less that of the reactants apart. It's negative where the step releases energy. The product is the minimum in which this path ends, and may not be the lowest.", "eV": {"r²SCAN+rVV10": -4.94, "HSE06-D3(BJ)": -4.79, "rev-vdW-DF2": -4.65, "RPBE": -3.98}, "agreement": "The slab's 3 methods with dispersion agree on the sign, and span 0.29 eV, or 6% of r²SCAN+rVV10's value. RPBE, without dispersion, has the same sign as r²SCAN+rVV10.", "zero_point_term_to_add_eV": {"r²SCAN+rVV10": 0.04}}], "rate_constants": {"about": "log₁₀ of rates in s⁻¹ over one saddle at one site, by harmonic transition-state theory. Each takes its method's energies, and r²SCAN+rVV10's quantum vibrations of the atoms that the zero-point terms cover, with those under 50 cm⁻¹ raised to that. The spread is that of the methods with dispersion. It isn't the whole error, since tunnelling, other paths, anharmonic motion and the other atoms' entropy are left out. None is given where a barrier is too low for the theory, or from a molecule that the method binds by under 3kT. They haven't been checked against measurements, and aren't rates of growth or etching.", "tables": [{"of": "From the gas over the saddle. It's for a free site and an ideal gas at 1 Torr, and holds while adsorbed molecules mostly desorb again. None is given where they would mostly fill the site.", "rates": [{"celsius": 25, "log10_per_second": {"r²SCAN+rVV10": -5.4, "HSE06-D3(BJ)": -13.0, "rev-vdW-DF2": -3.3, "RPBE": -14.0}, "spread_in_decades": 9.7}, {"celsius": 250, "log10_per_second": {"r²SCAN+rVV10": -2.2, "HSE06-D3(BJ)": -6.5, "rev-vdW-DF2": -1.0, "RPBE": -7.1}, "spread_in_decades": 5.5}, {"celsius": 600, "log10_per_second": {"r²SCAN+rVV10": -0.2, "HSE06-D3(BJ)": -2.8, "rev-vdW-DF2": 0.5, "RPBE": -3.2}, "spread_in_decades": 3.3}]}, {"of": "From the path's start over the saddle. The molecule can desorb instead, so this doesn't rank gases by how readily they react.", "rates": [{"celsius": 25, "log10_per_second": {"r²SCAN+rVV10": 0.3, "HSE06-D3(BJ)": -6.7, "rev-vdW-DF2": 2.9, "RPBE": null}, "spread_in_decades": 9.6}, {"celsius": 250, "log10_per_second": {"r²SCAN+rVV10": 5.2, "HSE06-D3(BJ)": 1.2, "rev-vdW-DF2": 6.8, "RPBE": null}, "spread_in_decades": 5.6}, {"celsius": 600, "log10_per_second": {"r²SCAN+rVV10": 7.9, "HSE06-D3(BJ)": 5.5, "rev-vdW-DF2": 8.8, "RPBE": null}, "spread_in_decades": 3.3}]}, {"of": "Backwards from the path's end over the saddle.", "rates": [{"celsius": 25, "log10_per_second": {"r²SCAN+rVV10": -77.5, "HSE06-D3(BJ)": -82.5, "rev-vdW-DF2": -70.5, "RPBE": -69.8}, "spread_in_decades": 12.0}, {"celsius": 250, "log10_per_second": {"r²SCAN+rVV10": -38.8, "HSE06-D3(BJ)": -41.6, "rev-vdW-DF2": -34.8, "RPBE": -34.4}, "spread_in_decades": 6.8}, {"celsius": 600, "log10_per_second": {"r²SCAN+rVV10": -18.2, "HSE06-D3(BJ)": -19.9, "rev-vdW-DF2": -15.7, "RPBE": -15.5}, "spread_in_decades": 4.2}]}]}, "states": {"about": "All of these are r²SCAN+rVV10's, unless a key names another method. An atom's number is its place in the cell, and a bonded neighbour is any atom within about 1.3 times the sum of the covalent radii, which at a saddle can be a mere contact. Energies count from the surface before the step, with any arriving gas far away. An imaginary wavenumber is from DFT's curvature along a direction that the optimiser's model gave, so its size is a lower limit. Stiff vibrations are the harmonic ones above 1300 cm⁻¹, of the atoms around the reacting bonds alone. Bader's charges are left out where their basins were doubtful, and on a slab with covalent bonds between like atoms, where their signs can mislead. Löwdin's are on another scale, and are too positive by the electrons that their orbitals miss, as their mean shows. A slab's gap and edges are those of the whole thin slab at its k-points, surface states and underside included, so they aren't the material's own. Those points omit Γ, so they can overstate even the slab's gap, and serve only to compare states. Where a molecule has no bound empty level, its LUMO is a state of its box. The dipole is the whole cell's, and is positive where its positive end is on top.", "in_order": [{"state": "the surface before the step", "is": "a minimum", "lengths_Å": {"Si49–Ge41": 2.39}, "stiff_vibrations_per_cm": [2155, 2160, 2164], "bonded_neighbours_Å": {"Ge41": "Si49 2.39, Si50 2.39, Si37 2.39, Si34 2.41", "Si49": "H73 1.49, Ge48 2.39, Ge41 2.39, Si52 2.40"}, "loewdin_charges_e": {"Ge41": -0.1, "Si49": 0.21, "mean of all atoms": 0.04}, "gap_eV": {"r²SCAN+rVV10": 1.68, "HSE06-D3(BJ)": 2.11}, "band_edges_from_the_vacuum_eV": {"r²SCAN+rVV10": {"highest_filled": -5.21, "lowest_empty": -3.53}, "HSE06-D3(BJ)": {"highest_filled": -5.45, "lowest_empty": -3.34}}, "dipole_e_Å": 0.04}, {"state": "the arriving gas", "is": "a molecule of H₂O₂", "lengths_Å": {"O81–O82": 1.45}, "stiff_vibrations_per_cm": [1335, 1441, 3755, 3759], "bonded_neighbours_Å": {"O81": "H83 0.97, O82 1.45", "O82": "H84 0.97, O81 1.45"}, "loewdin_charges_e": {"O81": -0.36, "O82": -0.36, "mean of all atoms": 0.04}, "homo_lumo_gap_eV": {"r²SCAN+rVV10": 5.96, "HSE06-D3(BJ)": 7.36}}, {"state": "the path's start", "is": "a minimum", "energy_eV": -0.3, "lengths_Å": {"O81–O82": 1.45, "Si49–O81": 3.85, "Ge41–O82": 3.27, "Si49–Ge41": 2.39}, "stiff_vibrations_per_cm": [1356, 1424, 2114, 2155, 2188, 3644, 3668], "bonded_neighbours_Å": {"Ge41": "Si49 2.39, Si50 2.39, Si37 2.40, Si34 2.41", "Si49": "H73 1.49, Ge41 2.39, Ge48 2.39, Si52 2.40", "O81": "H83 0.97, O82 1.45", "O82": "H84 0.97, O81 1.45"}, "loewdin_charges_e": {"Ge41": -0.07, "Si49": 0.22, "O81": -0.34, "O82": -0.35, "mean of all atoms": 0.04}, "gap_eV": {"r²SCAN+rVV10": 1.67, "HSE06-D3(BJ)": 2.1}, "dipole_e_Å": -0.03}, {"state": "the saddle", "is": "a saddle", "energy_eV": 0.44, "lengths_Å": {"O81–O82": 1.74, "Si49–O81": 3.1, "Ge41–O82": 3.44, "Si49–Ge41": 2.39}, "imaginary_wavenumber_per_cm": 410, "stiff_vibrations_per_cm": [2118, 2154, 2167, 3711, 3736], "bonded_neighbours_Å": {"Ge41": "Si50 2.39, Si37 2.39, Si49 2.39, Si34 2.41", "Si49": "H73 1.49, Ge41 2.39, Ge48 2.39, Si52 2.39", "O81": "H83 0.97", "O82": "H84 0.97, Si46 2.03"}, "loewdin_charges_e": {"Ge41": -0.07, "Si49": 0.24, "O81": -0.48, "O82": -0.43, "mean of all atoms": 0.04}, "gap_eV": {"r²SCAN+rVV10": 1.09, "HSE06-D3(BJ)": 1.48}, "dipole_e_Å": 0.07, "other_bonds_since_the_reactants": "Si46–O82 formed"}, {"state": "the path's end", "is": "a minimum", "energy_eV": -4.94, "lengths_Å": {"O81–O82": 2.84, "Si49–O81": 3.49, "Ge41–O82": 4.21, "Si49–Ge41": 2.38}, "stiff_vibrations_per_cm": [1642, 2140, 2154, 2196, 3686, 3857], "bonded_neighbours_Å": {"Ge41": "Si49 2.38, Si50 2.38, Si37 2.40, Si34 2.40", "Si49": "H73 1.49, Ge41 2.38, Ge48 2.39, Si52 2.40", "O81": "H83 0.96, H84 0.97", "O82": "Si51 1.65, Si46 1.67"}, "loewdin_charges_e": {"Ge41": -0.07, "Si49": 0.23, "O81": -0.72, "O82": -0.78, "mean of all atoms": 0.04}, "gap_eV": {"r²SCAN+rVV10": 1.84, "HSE06-D3(BJ)": 2.27}, "dipole_e_Å": -0.01, "other_bonds_since_the_reactants": "Si46–O82, Si51–O82 and O81–H84 formed, and Si46–Si51 and O82–H84 parted"}]}, "structures": {"about": "Positions in Å of the reacting groups and the atoms that hold them, with the vacuum along +z. The minima and saddles are r²SCAN+rVV10's. The slab is periodic in its plane, so two bonded atoms may be printed a cell apart.", "the path's start": "Si34 2.70 8.17 12.49; Si37 5.44 5.43 12.24; Ge41 4.14 6.73 13.78; Si46 1.27 9.59 13.73; Ge48 1.43 4.01 13.75; Si49 3.25 4.90 15.02; Si50 6.00 7.65 14.96; Si51 2.20 0.52 14.93; Si52 4.95 3.21 14.96; H73 2.88 5.25 16.42; O81 3.30 7.71 17.65; O82 2.78 8.17 16.37; H83 4.24 7.65 17.43; H84 2.60 9.10 16.58", "the saddle": "Si34 2.68 8.17 12.51; Si37 5.46 5.42 12.22; Ge41 4.14 6.69 13.75; Si46 1.33 9.52 13.94; Ge48 1.42 4.03 13.74; Si49 3.27 4.87 15.01; Si50 5.98 7.64 14.95; Si51 2.22 0.68 14.99; Si52 4.96 3.18 14.92; H73 2.93 5.15 16.43; O81 2.61 7.55 16.42; O82 2.45 9.06 15.57; H83 3.57 7.62 16.54; H84 1.97 9.41 16.34", "the path's end": "Si34 2.69 8.12 12.46; Si37 5.45 5.43 12.23; Ge41 4.15 6.73 13.76; Si46 1.20 9.41 13.75; Ge48 1.42 4.06 13.74; Si49 3.25 4.92 15.02; Si50 5.98 7.66 14.96; Si51 2.38 0.87 15.25; Si52 4.97 3.25 14.94; H73 2.89 5.23 16.42; O81 2.56 7.91 16.67; O82 2.03 10.15 14.99; H83 3.43 7.89 17.08; H84 2.49 8.79 16.27"}, "notes_on_the_results": {"doubts": ["By the path's end, Si46–Si51 and O82–H84 parted too. The search didn't ask for that, and the energies include it."]}, "run_times": ["r²SCAN+rVV10 relaxation, with the learned potential PET-MAD choosing the steps, 23 runs (80 to 84 atoms): 44 to 242 s each on 16 vCPUs (AMD EPYC, AMD EPYC 9755, Intel Xeon, Intel Xeon 6975P-C).", "r²SCAN+rVV10 single point, with a search for lower electronic states, 29 runs (80 to 84 atoms): 48 to 187 s each on 16 vCPUs (AMD EPYC, Intel Xeon, Intel Xeon 6975P-C).", "search for the step's paths with the learned potential PET-MAD and D3(BJ), 2 runs (84 atoms): 2,698 to 4,489 s each on 16 vCPUs (AMD EPYC).", "starts for a second search with the learned potential PET-MAD and D3(BJ), 2 runs (84 atoms): 176 to 334 s each on 8 vCPUs (AMD EPYC).", "searches for saddles and their ends with a learned potential, and not DFT, 2 runs (84 atoms): 66 to 135 s each on one shared H100.", "r²SCAN+rVV10 relaxation of a molecule in the DFT code, with the learned potential PET-MAD choosing the steps (4 atoms): 34 s on 8 vCPUs (Intel Xeon).", "r²SCAN+rVV10 single point of a molecule in the DFT code, with a search for lower electronic states (4 atoms): 22 s on 8 vCPUs (AMD EPYC).", "r²SCAN+rVV10 search for saddles and their ends in the DFT code, with the learned potential PET-MAD choosing the steps, 2 runs (84 atoms): 1,514 to 1,704 s each on 16 vCPUs (AMD EPYC, Intel Xeon).", "search for the lowest product with the learned potential PET-MAD and D3(BJ) (84 atoms): 461 s on 16 vCPUs (AMD EPYC).", "rev-vdW-DF2 single point of a molecule in the DFT code, with a search for lower electronic states (4 atoms): 14 s on 8 vCPUs (AMD EPYC).", "RPBE single point of a molecule in the DFT code, with a search for lower electronic states (4 atoms): 11 s on 8 vCPUs (AMD EPYC).", "HSE06-D3(BJ) single point of a molecule in the DFT code, with a search for lower electronic states (4 atoms): 21 s on 8 vCPUs (AMD EPYC).", "ωB97M-V single point of a molecule in the DFT code, with a search for lower electronic states (4 atoms): 61 s on 8 vCPUs (AMD EPYC).", "rev-vdW-DF2 single point, with a search for lower electronic states, 5 runs (80 to 84 atoms): 66 to 129 s each on 16 vCPUs (Intel Xeon, Intel Xeon 6975P-C).", "RPBE single point, with a search for lower electronic states, 5 runs (80 to 84 atoms): 49 to 129 s each on 16 vCPUs (Intel Xeon).", "HSE06-D3(BJ) single point, with a search for lower electronic states, 3 runs (80 to 84 atoms): 296 to 480 s each on 16 vCPUs (AMD EPYC, AMD EPYC 9755, Intel Xeon).", "ωB97M-V single point, with a search for lower electronic states, 3 runs (80 to 84 atoms): 1,022 to 1,880 s each on 16 vCPUs (AMD EPYC, Intel Xeon).", "r²SCAN+rVV10 force constants by finite differences in the DFT code, 10 runs (80 to 84 atoms): 849 to 1,496 s each on 16 vCPUs (AMD EPYC 9755, Intel Xeon 6975P-C).", "r²SCAN+rVV10 force constants by finite differences in the DFT code (4 atoms): 80 s on 8 vCPUs (AMD EPYC).", "rev-vdW-DF2 single points on 3 structures in the DFT code, with a search for lower electronic states, 2 runs (84 atoms): 163 to 873 s each on 16 vCPUs (AMD EPYC, Intel Xeon).", "RPBE single points on 3 structures in the DFT code, with a search for lower electronic states, 2 runs (84 atoms): 183 to 196 s each on 16 vCPUs (Intel Xeon).", "HSE06-D3(BJ) single points on 3 structures in the DFT code, with a search for lower electronic states (84 atoms): 2,786 s on 16 vCPUs (Intel Xeon).", "search for open lines to the bond with the learned potential PET-MAD and D3(BJ) (84 atoms): 743 s on 16 vCPUs (AMD EPYC).", "r²SCAN+rVV10 search for a direct attack in the DFT code, with the learned potential PET-MAD choosing the steps, 3 runs (84 atoms): 473 to 2,275 s each on 16 vCPUs (AMD EPYC, Intel Xeon).", "first guesses at the step's saddles with the learned potential PET-MAD and D3(BJ) (84 atoms): 385 s on 16 vCPUs (AMD EPYC).", "relaxations with a learned potential, and not DFT (84 atoms): 36 s on one shared H100.", "checks of the proposed structures with the learned potential PET-MAD and D3(BJ) (84 atoms): 18 s on 8 vCPUs (AMD EPYC).", "search for an intact product with the learned potential PET-MAD and D3(BJ) (84 atoms): 517 s on 16 vCPUs (AMD EPYC).", "HSE06-D3(BJ) single point, with a search for lower electronic states, 2 runs (80 to 84 atoms): 16 to 17 s each on one H100.", "ωB97M-V single point, with a search for lower electronic states (84 atoms): 45 s on one H100.", "HSE06-D3(BJ) single points on 3 structures in the DFT code, with a search for lower electronic states (84 atoms): 49 s on one H100.", "single points of a molecule or a capped cluster in HSE06-D3(BJ), ωB97M-V, r²SCAN+rVV10, in a triple-zeta basis, in the DFT code, 5 runs (4 to 29 atoms): 7 to 52 s each on 8 vCPUs (AMD EPYC).", "CCSD(T) of a molecule or a capped cluster in a triple-zeta basis, with MP2 in a quadruple-zeta one, in the DFT code, 4 runs (25 to 29 atoms): 146 to 361 s each on 32 vCPUs (AMD EPYC, Intel Xeon).", "CCSD(T) of a molecule or a capped cluster in a triple-zeta basis, with MP2 in a quadruple-zeta one, in the DFT code (4 atoms): 7 s on 8 vCPUs (AMD EPYC)."]}